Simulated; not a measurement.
{"formula": "Ti4CuC2S", "space_group": "P-6m2", "property": "plasma frequency and Fermi velocity", "method": {"name": "r²SCAN", "program": "The DFT code and BoltzTraP2 26.3.1", "known_error": "In our tests on 28 metals, its plasma frequencies missed the measured ones by 13% in the median and were mostly too high, most of all in the magnets Fe and FeSn, at 1.7 and 2.6 times the measured."}, "notes": ["BoltzTraP2 interpolated the bands from 425 irreducible k-points. The sums over the Fermi surface are at 300 K, without spin–orbit coupling. The plasma frequency is Drude's, unscreened. All electrons are taken to have one mean free path λ, which isn't calculated. Correlations that make electrons heavier are left out.", "These are the figures of the magnetic order that is given, and can change much with that order."], "caution": "The crystal's structure or ground state is in some doubt; see the notes after the results.", "structure": {"cell": {"a": 3.125, "c": 12.021}, "sites": [["Ti", "2g", 0, 0, 0.3583], ["Ti", "2h", "1/3", "2/3", 0.1681], ["Cu", "1a", 0, 0, 0], ["C", "2i", "2/3", "1/3", 0.2616], ["S", "1d", "1/3", "2/3", 0.5]], "relaxed_in": "r²SCAN", "starting_structure": "a calculated one from the Open Quantum Materials Database"}, "values": {"plasma_frequency_eV": 3.0, "rms_fermi_velocity_1e5_m_per_s": 3.22, "resistivity_times_mean_free_path_1e-16_ohm_m2": 19.2, "lowest_plasma_frequency_eV": 2.31, "highest_plasma_frequency_eV": 3.29, "resistivity_times_mean_free_path_along_best_axis_1e-16_ohm_m2": 16.4, "resistivity_times_mean_free_path_along_worst_axis_1e-16_ohm_m2": 29.3, "spin_polarisation_of_current_percent": -4}, "ground_state": {"method": "r²SCAN", "program": "dft", "energy_above_hull_meV_per_atom": 91, "magnetic_order": "ferromagnetic", "kind_of_order_is_decided_in_this_method": false}, "notes_on_the_results": {"notes": ["The plasma frequency is 3.29 eV in the ab plane and 2.31 along c, with a root mean square of 3.00.", "The resistivity times λ is 16.4 × 10⁻¹⁶ Ω m² in the ab plane and 29.3 along c, with a harmonic mean of 19.2.", "The mean plasma frequency is 2.08 eV for the majority spin and 2.16 eV for the minority spin, which add in squares. In these sums the two spins have 0.18 and 0.24 states per eV and atom, with root-mean-square velocities of 3.42 and 3.07 × 10⁵ m/s. With one relaxation time, the current's spin polarisation is 4%, in favour of the minority spin.", "The remaining notes are on the crystal's structure and ground state.", "The magnetic order is undecided, since a rougher run with opposed spins, which are slight within the atomic spheres, ended near or below parallel spins and wasn't followed up. DFT often gives a metal weak moments that the real one lacks, so this one's may not be real."]}, "run_times": {"this_property": ["r²SCAN single point with band energies, 5 runs (8 atoms, 1,024 k-points, spin-polarised): from 15 s (bands at 81 k-points) to 26 s (bands at 192 k-points) on 16 vCPUs, summing to 1.7 min.", "BoltzTraP2, band interpolation and Boltzmann transport, 3 runs (8 atoms, 10 bands): from 9 s (81 irreducible k-points) to 14 s (425 irreducible k-points) on 4 vCPUs (Intel Xeon), summing to 34 s.", "Together these used 29 vCPU-minutes."]}}